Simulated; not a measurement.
{"formula": "NiNb3(PO4)6", "space_group": "P1", "property": "surface energy and band edges", "of": {"face": "(1 0 0)", "terminations": ["O, with P at 0.23 Å beneath it as cut", "Ni, with O at 0.12 Å beneath it as cut"]}, "method": {"name": "r²SCAN+U (U = 2.4 eV on Ni) on a slab", "program": "dft"}, "notes": ["The cut breaks 4.5 Ni–O (1.91 to 2.01 Å), 3.0 P–O (1.55 Å) and 1.5 Nb–O (1.98 Å) bonds per nm², for the two new faces together.", "The slab's two sides differ, so its energy and stress are their means, and any pair of numbers is in the order of the terminations.", "The slab is bare and stoichiometric. A learned potential (PET-OMat) chose its cut and starting positions, from which r²SCAN+U relaxed it, with its middle held.", "The remaining notes are on the crystal's structure and ground state.", "In our tests on oxides, the gap in r²SCAN with a U missed measured ones by 0.5 eV on average, and was about as often too wide as too narrow.", "r²SCAN+U can choose the wrong magnetic order, or give one to a crystal that really has none.", "With a U, an order of the d orbitals can distort a crystal far more than it really does."], "caution": "Some of these results are doubtful; see the notes after them.", "structure": {"cell": {"a": 8.495, "b": 8.541, "c": 8.846, "alpha": 61.44, "beta": 89.73, "gamma": 60.43}, "sites": [["Ni", "1a", 0, 0, 0], ["Nb", "1a", 0.2113, 0.5693, 0.645], ["Nb", "1a", 0.4933, 0.0089, 0.4874], ["Nb", "1a", 0.7068, 0.5782, 0.1316], ["P", "1a", 0.1033, 0.0702, 0.2999], ["P", "1a", 0.3087, 0.07, 0.8205], ["P", "1a", 0.373, 0.5144, 0.3063], ["P", "1a", 0.6125, 0.5014, 0.8136], ["P", "1a", 0.8243, 0.8029, 0.3036], ["P", "1a", 0.8824, 0.8064, 0.8145], ["O", "1a", 0.0707, 0.669, 0.7883], ["O", "1a", 0.1199, 0.0479, 0.1401], ["O", "1a", 0.1361, 0.8725, 0.4735], ["O", "1a", 0.1486, 0.0383, 0.8392], ["O", "1a", 0.1965, 0.682, 0.1516], ["O", "1a", 0.2575, 0.2845, 0.7946], ["O", "1a", 0.2603, 0.1006, 0.337], ["O", "1a", 0.3512, 0.4968, 0.4858], ["O", "1a", 0.3524, 0.0823, 0.6469], ["O", "1a", 0.4413, 0.2932, 0.3397], ["O", "1a", 0.4446, 0.4808, 0.7864], ["O", "1a", 0.4932, 0.8901, 0.9791], ["O", "1a", 0.5435, 0.5367, 0.2787], ["O", "1a", 0.5571, 0.7171, 0.6418], ["O", "1a", 0.5988, 0.5355, 0.9715], ["O", "1a", 0.6358, 0.9267, 0.3354], ["O", "1a", 0.7238, 0.9265, 0.6409], ["O", "1a", 0.7997, 0.323, 0.8406], ["O", "1a", 0.8134, 0.6493, 0.2657], ["O", "1a", 0.8418, 0.9718, 0.1501], ["O", "1a", 0.8549, 0.6417, 0.9682], ["O", "1a", 0.8743, 0.9679, 0.8453], ["O", "1a", 0.913, 0.2703, 0.2651], ["O", "1a", 0.9825, 0.659, 0.4823]], "relaxed_in": "r²SCAN+U (U = 2.4 eV on Ni)", "starting_structure": "a calculated one from the Materials Project", "slab": {"atoms": 102, "thickness_A": 21.1, "surface_cell": {"a": 8.54, "b": 8.85, "gamma": 61.4}}}, "values": {"mean_surface_energy_J_per_m2": null, "ionisation_energy_eV": null, "electron_affinity_eV": null}, "ground_state": {"method": "r²SCAN+U", "program": "dft", "energy_above_hull_meV_per_atom": 12, "magnetic_order": "ferromagnetic", "kind_of_order_is_decided_in_this_method": false}, "notes_on_the_results": {"notes": ["The slab, or the cell that it's set against, may not have kept the crystal's state of spins and orbitals, since the slab has under a quarter of that cell's gap. So its figures are unreliable, and none is given as a value.", "In the slab's middle, the orbitals that have a U started from the crystal's own filling. Near its faces they went on from a thinner slab's, which had started from that too. The free atoms were slightly shaken. Some or all of the outer Ni ions ended in another filling than the crystal's. The outer ions' other fillings weren't searched, and one may lie lower.", "The remaining notes are on the crystal's structure and ground state.", "The crystal's relaxation began in space group R3 with 34 atoms in the primitive cell, and didn't keep that symmetry.", "The magnetic order is undecided, since the lowest states are too close to rank with confidence. The spins lie 8.5 Å or more apart and hardly couple, so they would be paramagnetic at all but the lowest temperatures."], "on_the_method": {"known_error": "None applies, since it gives no value."}}, "run_times": {"this_property": ["The learned potential PET-OMat, first guess at the structure, which DFT may not use (34 atoms): 32 s on 4 vCPUs (AMD EPYC).", "The learned potential PET-OMat, screening and relaxations of candidate slabs, 6 runs: from 2.2 min (at most 96 atoms, 1 face) to 17 min (at most 200 atoms, 8 faces) on 16 vCPUs, summing to 38 min.", "r²SCAN+U single point, 25 runs (spin-polarised): from 82 s (68 atoms, 9 k-points, cell with vacuum) to 44 min (102 atoms, 49 k-points, cell with vacuum) on 16 vCPUs, summing to 5.4 h.", "r²SCAN+U relaxation in a fixed cell, 15 runs (spin-polarised): from 2.6 min (68 atoms, 25 k-points, cell with vacuum, 5 steps) to 37 min (102 atoms, 25 k-points, cell with vacuum, 12 steps) on 16 vCPUs, summing to 3.3 h.", "r²SCAN+U single point with band energies, 5 runs (spin-polarised): from 44 s (34 atoms, 3×3×3 k-mesh, bands at 1 k-point) to 30 min (102 atoms, 49 k-points, bands at 20 k-points, cell with vacuum) on 16 vCPUs (Intel Xeon), summing to 84 min.", "HSE06 single point with band energies (34 atoms, 3×3×3 k-mesh, bands at 7 k-points, spin-polarised): 5.3 min on 32 vCPUs (Intel Xeon).", "HSE06 single point, unfinished, 2 runs (68 atoms, 9 k-points, spin-polarised, cell with vacuum): 7.7 to 13 h each on 16 vCPUs (Intel Xeon).", "HSE06 single point (68 atoms, 9 k-points, spin-polarised, cell with vacuum): 4.4 h on 32 vCPUs (Intel Xeon).", "Together these used 640 vCPU-hours.", "These runs were for 4 cuts of its faces together."]}}